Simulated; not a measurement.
{"formula": "MgHfZn", "space_group": "P4/nmm", "property": "relaxed structure and formation energy", "method": {"name": "r²SCAN", "program": "dft", "known_error": "On alloys and other crystals with few anions or none in our tests, it missed measured formation enthalpies by 0.05 eV per atom and volumes by 1.5% on average. Its competing phases and elements may have used any of our builds. Put on one zero, their energies agreed within 0.13 meV per atom in nine of ten, but about one magnetic run in fifty ended in another state."}, "notes": ["A learned potential took the relaxation's first steps, and DFT finished it. No distortion of lower symmetry was looked for, except any that an order of spins or orbitals brings, so the crystal may be unstable against one.", "The values with spin–orbit coupling rest on a further run, with no atom moved. All the others leave it out.", "The hull is built from a list of measured and predicted phases of these elements, in the same method. Most of those were relaxed by a learned potential and then loosely by DFT, which in a few left the potential's cell as it was.", "In our tests the cohesive energies of 22 transition metals missed by 0.4 eV per atom on average, and a compound carries its elements' errors in proportion.", "The states at the Fermi level are averaged over about 0.1 eV.", "The formation energy is relative to hcp Mg, hcp Hf and hcp Zn.", "Our list of phases has no other structure of this formula, so none was compared."], "values": {"formation_energy_eV_per_atom": -0.121, "energy_above_hull_meV_per_atom": 43, "cohesive_energy_eV_per_atom": 3.3, "band_gap_eV": 0.0, "states_at_fermi_level_per_eV_per_atom": 0.48, "unenhanced_sommerfeld_coefficient_mJ_per_K2_per_mol_of_atoms": 1.14, "density_g_per_cm3": 7.76, "volume_Å3_per_atom": 19.14, "magnetic_order": "none", "formation_energy_with_spin_orbit_eV_per_atom": -0.122, "band_gap_with_spin_orbit_eV": 0.0, "states_at_fermi_level_with_spin_orbit_per_eV_per_atom": 0.49, "dimensions_of_bonding": 3, "is_polar": false, "nearest_neighbours_Å": {"Mg–Zn": 2.8, "Hf–Zn": 2.88}, "neighbours": {"Mg": "4 Zn at 2.80 Å, 8 Mg (4 at 3.13 and 4 at 3.27 Å) and 1 Hf at 3.31 Å", "Hf": "4 Zn at 2.88 Å, 8 Hf (4 at 3.08 and 4 at 3.27 Å) and 1 Mg at 3.31 Å", "Zn": "4 Mg at 2.80 Å, 4 Hf at 2.88 Å and 4 Zn at 3.27 Å"}, "lowest_mixture_of_other_formulas": [{"formula": "Hf6Zn7", "space_group": "R-3m", "share_of_atoms": 0.542, "formation_energy_eV_per_atom": -0.256, "structure_is_from": "OQMD"}, {"formula": "Mg", "share_of_atoms": 0.333}, {"formula": "Hf2Zn", "space_group": "I4/mmm", "share_of_atoms": 0.125, "formation_energy_eV_per_atom": -0.202, "structure_is_from": "the Materials Project"}], "energy_above_that_mixture_meV_per_atom": 43}, "structure": {"origin_choice": 2, "cell": {"a": 3.265, "c": 10.77}, "sites": [["Mg", "2c", 0.25, 0.25, 0.0979], ["Hf", "2c", 0.25, 0.25, 0.4051], ["Zn", "2c", 0.25, 0.25, 0.7554]], "relaxed_in": "r²SCAN", "before_relaxation": {"source": "a calculated one from the Alexandria database", "space_group": "P4/nmm", "origin_choice": 2, "cell": {"a": 3.126, "c": 11.959}, "sites": [["Mg", "2c", 0.25, 0.25, 0.0966], ["Hf", "2c", 0.25, 0.25, 0.4082], ["Zn", "2c", 0.25, 0.25, 0.7554]]}}, "notes_on_the_results": {"notes": ["No lower state came from starting with parallel or opposed spins."]}, "run_times": {"relaxation_and_ground_state": ["The learned potential PET-MAD, first guess at the structure, which DFT may not use (6 atoms): 11 s on 4 vCPUs (Intel Xeon).", "r²SCAN single point, 9 runs: from 9 s (6 atoms, 288 k-points, light settings) to 31 s (12 atoms, 144 k-points, spin-polarised, light settings) on 4 vCPUs (Intel Xeon), summing to 2.9 min.", "r²SCAN single point (12 atoms, 144 k-points, spin-polarised, light settings): 12 s on 16 vCPUs (Intel Xeon).", "r²SCAN relaxation (6 atoms, 324 k-points, 7 steps): 30 s on 4 vCPUs (Intel Xeon).", "r²SCAN relaxation (6 atoms, 726 k-points, 5 steps): 9 s on 16 vCPUs (Intel Xeon).", "r²SCAN single point with band energies (6 atoms, 392 k-points, bands at 198 k-points): 33 s on 4 vCPUs (Intel Xeon).", "r²SCAN single point with density of states (6 atoms, 243 k-points, 1,944-point k-mesh for the density of states): 18 s on 4 vCPUs (Intel Xeon).", "r²SCAN+SOC single point with density of states (6 atoms, 243 k-points, 1,944-point k-mesh for the density of states): 19 s on 16 vCPUs (Intel Xeon).", "Together these used 28 vCPU-minutes."]}}